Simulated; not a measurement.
{"material": "amorphous SiO₂/largely crystalline HfO₂ with an oxide layer of 75% Sn and 25% Al", "family": "dipole layers between amorphous silica and largely crystalline hafnia", "design": {"dopant": "Sn", "codopant": "Al", "share": 25}, "added_cations_1e14_per_cm2": {"Al": 1.81, "Sn": 5.44}, "method": "Learned potentials made this structure. NEP89 quenched the two films, and PET-MAD relaxed them, and then, with every mass set to 25 u, melted the middle of the stack at 5000 K, held it at 3200 K for 4.5 ps, cooled it to 1400 K in 9 ps and then to 100 K, and relaxed it. r²SCAN at 500 eV (PAW, Γ point, dipole correction) then relaxed it for up to 12 steps, towards 0.12 eV/Å. Atoms tagged 0 stayed where the potentials put them, and those tagged 2 moved as one body. The undoped stacks' and crystalline oxides' values were calculated beforehand in the DFT code, with the same PAW files. A threshold shift is the vacuum step of a blank, which is the same stack with a layer of HfO₂, less this stack's.", "check_against_measurements": "This method missed its check: for six elements, differences between mean shifts were 0.32 V off, where 0.25 was allowed and predicting no change gives 0.44. That supports a large change's direction, and not its size. The other quantities are unchecked. Measured with Al alone, in other stacks: +40 mV for each 10¹⁴/cm² (Suarez-Segovia et al., IEEE Electron Device Letters), and +0.12 V for 0.56 nm of its oxide (Zheng et al., IEEE Transactions on Electron Devices, 2022). No measured shift was compared for Sn.", "limits": "There is no silicon channel, gate metal or fixed charge, and the layer was put at the interface by hand. The potentials have no explicit long-range electrostatics. PET-MAD's energies favour large dipoles more than r²SCAN's do, so it probably exaggerates differences between layers. The slab's free faces can set its gap. The melt's height is fixed by an assumed volume for each oxide, which the added thickness mostly repeats.", "note": "This is one small glass. Its step scatters from glass to glass by 0.6 to 1.2 V, depending on the layer, so only the mean of many is a prediction. A state's shares are as the DFT code divides it among the atoms, and another division would give other shares.", "zero_of_the_shifts": "The blank only adds HfO₂ to HfO₂, which should shift nothing, yet its vacuum step lies 0.26 ± 0.05 V from that of the stack with no layer, for an unknown cause. So the zero of these shifts is unsure by about that much, and those from the blank were mostly more negative than the measured ones.", "threshold_shift_of_all_cells_V": {"mean": 0.015, "standard_error": 0.067, "cells": 117, "mean_from_the_stack_with_no_layer": 0.282}, "r2SCAN": {"vacuum_step_hafnia_less_silica_eV": -0.95, "slab_gap_eV": 2.986, "highest_filled_state_shares": {"Si": 0.0, "O": 0.95, "Hf": 0.05, "Sn": 0.0, "Al": 0.0}, "lowest_empty_state_shares": {"Si": 0.02, "O": 0.59, "Hf": 0.04, "Sn": 0.34, "Al": 0.0}, "threshold_shift_V": -0.298, "largest_force_left_eV_per_angstrom": 0.035, "dopants": {"Al": {"effective_coordination_number": 3.94, "oxygen_bond_angstrom": 1.746, "share_of_its_oxygens_on_Si": 0.14, "share_of_its_oxygens_on_Hf": 0.57}, "Sn": {"effective_coordination_number": 5.06, "oxygen_bond_angstrom": 2.028, "share_of_its_oxygens_on_Si": 0.25, "share_of_its_oxygens_on_Hf": 0.58}}, "Si_O_Si_bridges": 44, "oxygens_on_one_Si": 8, "O_O_bonds": 0}, "structure_from_the_learned_potentials": {"cell_angstrom": [10.5, 10.5, 29.0], "elements": "Si O O O O O O Si O Si O O Si O Si Si O O O O O O O Si O Si Si Si O Si O O Si O Si O O O Si Si O O O O O O Si Si O O O O O O Si Si O O O O O Si Si O O O O Si O Si O Si Hf O O Hf O O Hf Hf Hf O O Hf O O Hf O O O O O O Hf Hf O O Hf O O O O O O O O Hf O O Hf O O Hf Hf O O Hf O O O O O O Hf O Hf O O O Hf O O O Hf Hf Hf Hf O O O O O Hf Hf O Sn O Sn Sn O O Al O Al O O O Sn O O O O Sn O O Sn O", "tags": "11101010101011101001100101010110001111101001011000011100110100110100000121111222111222112121221211121112111222122122121122212111121221212121222211111111111111111111111", "positions_angstrom": [[6.848, 3.711, 11.856], [1.494, 1.482, 11.818], [10.122, 5.062, 16.66], [4.388, 4.452, 6.1], [2.024, 6.991, 11.585], [7.135, 4.186, 6.033], [3.117, 0.993, 13.782], [8.097, 5.47, 6.409], [5.353, 3.223, 11.379], [2.338, 1.19, 5.845], [6.148, 1.362, 9.832], [5.652, 2.505, 7.478], [5.421, 7.225, 9.653], [6.886, 6.517, 9.924], [7.574, 2.218, 14.466], [0.326, 8.301, 8.47], [10.088, 3.009, 11.56], [5.387, 7.601, 8.078], [7.51, 8.94, 7.011], [5.807, 9.987, 12.859], [1.002, 7.445, 14.79], [2.685, 3.723, 7.813], [7.8, 0.941, 7.602], [0.237, 1.766, 10.776], [9.202, 10.196, 5.456], [4.792, 1.966, 10.53], [0.176, 9.542, 5.787], [3.244, 5.938, 11.416], [9.549, 5.746, 5.708], [2.754, 0.575, 12.228], [7.88, 9.356, 11.354], [5.148, 8.707, 5.816], [6.307, 1.23, 8.25], [0.181, 9.492, 7.402], [1.494, 8.445, 11.202], [4.284, 6.123, 12.621], [9.461, 8.495, 9.37], [4.118, 6.29, 10.062], [7.333, 5.141, 9.188], [5.132, 10.328, 6.073], [7.534, 2.604, 12.872], [1.743, 5.409, 5.873], [5.978, 4.854, 8.314], [2.474, 4.493, 11.57], [0.517, 6.892, 7.68], [3.6, 2.161, 9.466], [5.761, 6.23, 13.289], [0.481, 6.482, 6.106], [0.49, 7.967, 5.32], [2.345, 2.781, 5.387], [3.814, 0.568, 5.527], [5.458, 8.542, 10.608], [1.522, 8.559, 9.558], [1.103, 0.272, 15.762], [2.765, 4.144, 6.242], [6.256, 7.944, 6.748], [7.612, 4.087, 10.425], [6.591, 7.507, 12.749], [8.501, 5.274, 7.984], [4.137, 0.903, 11.514], [6.557, 0.323, 5.41], [7.849, 10.387, 6.341], [6.423, 8.867, 11.898], [9.822, 0.461, 10.521], [1.267, 0.123, 5.215], [0.919, 2.325, 9.424], [5.297, 0.058, 7.698], [2.272, 2.344, 8.558], [1.971, 1.234, 7.428], [5.749, 4.013, 6.924], [7.004, 6.656, 6.129], [9.352, 9.389, 10.739], [10.042, 2.157, 23.35], [6.084, 1.453, 14.847], [6.931, 3.914, 20.224], [0.572, 5.67, 19.655], [10.15, 0.327, 18.904], [3.644, 3.906, 23.776], [2.201, 7.405, 22.254], [4.792, 5.654, 23.342], [3.124, 4.033, 18.2], [7.312, 3.419, 15.58], [4.464, 2.497, 18.638], [10.04, 5.656, 23.358], [6.042, 5.655, 21.757], [6.084, 0.404, 23.724], [0.526, 2.178, 19.316], [1.981, 3.796, 19.989], [8.892, 7.408, 23.785], [6.839, 8.351, 18.025], [8.895, 0.413, 23.784], [6.036, 0.721, 17.677], [8.893, 3.905, 23.78], [4.79, 9.152, 23.348], [0.655, 9.15, 19.367], [0.791, 9.15, 21.773], [4.793, 0.409, 20.083], [5.575, 2.462, 16.623], [3.894, 0.851, 16.306], [0.835, 3.908, 23.723], [7.361, 7.448, 20.233], [4.581, 5.393, 18.525], [7.336, 0.335, 20.129], [3.319, 9.153, 21.96], [9.723, 2.292, 17.52], [2.184, 9.269, 18.054], [3.443, 7.318, 18.65], [8.571, 2.158, 21.961], [0.835, 0.406, 23.723], [7.457, 7.407, 22.251], [8.829, 1.348, 14.969], [3.643, 7.404, 23.775], [10.042, 9.156, 23.36], [6.328, 5.796, 19.63], [8.57, 9.159, 21.973], [3.316, 5.655, 21.959], [9.73, 0.482, 16.626], [0.798, 2.155, 21.767], [1.959, 5.721, 18.225], [8.236, 9.741, 16.647], [0.79, 5.659, 21.771], [3.322, 2.154, 21.966], [6.084, 3.911, 23.723], [6.235, 1.956, 19.674], [3.644, 0.403, 23.779], [5.988, 9.111, 19.756], [3.311, 7.336, 16.625], [1.983, 0.486, 19.987], [4.882, 7.358, 20.019], [7.458, 0.408, 22.256], [1.975, 7.479, 20.1], [8.569, 5.658, 21.97], [6.083, 7.401, 23.719], [8.667, 7.672, 17.492], [7.455, 3.908, 22.251], [3.545, 0.443, 18.562], [4.79, 2.155, 23.355], [9.939, 4.028, 19.318], [6.044, 2.161, 21.772], [6.966, 2.999, 17.989], [0.834, 7.407, 23.732], [6.044, 9.151, 21.766], [2.206, 3.904, 22.25], [2.207, 0.404, 22.252], [3.75, 3.466, 16.28], [4.74, 10.42, 14.448], [8.545, 7.108, 15.648], [8.635, 4.015, 17.478], [10.094, 6.128, 14.993], [2.439, 9.54, 11.924], [10.112, 5.246, 13.279], [4.51, 7.706, 15.427], [4.51, 9.151, 18.311], [6.536, 9.71, 16.947], [10.477, 8.723, 11.721], [10.015, 7.351, 19.2], [5.426, 6.378, 14.847], [0.923, 3.921, 12.699], [10.458, 8.822, 17.195], [5.675, 9.066, 15.611], [1.331, 3.221, 14.501], [1.925, 2.196, 17.788], [1.767, 8.746, 16.026], [3.364, 8.906, 14.656], [7.778, 5.759, 18.121], [2.335, 1.962, 15.603], [6.646, 4.961, 12.842]]}, "structure_after_r2SCAN": {"cell_angstrom": [10.5, 10.5, 29.0], "elements": "Si O O O O O O Si O Si O O Si O Si Si O O O O O O O Si O Si Si Si O Si O O Si O Si O O O Si Si O O O O O O Si Si O O O O O O Si Si O O O O O Si Si O O O O Si O Si O Si Hf O O Hf O O Hf Hf Hf O O Hf O O Hf O O O O O O Hf Hf O O Hf O O O O O O O O Hf O O Hf O O Hf Hf O O Hf O O O O O O Hf O Hf O O O Hf O O O Hf Hf Hf Hf O O O O O Hf Hf O Sn O Sn Sn O O Al O Al O O O Sn O O O O Sn O O Sn O", "tags": "11101010101011101001100101010110001111101001011000011100110100110100000121111222111222112121221211121112111222122122121122212111121221212121222211111111111111111111111", "positions_angstrom": [[6.901, 3.655, 11.801], [1.576, 1.433, 11.79], [10.397, 5.007, 16.485], [4.388, 4.452, 6.1], [2.077, 6.938, 11.564], [7.135, 4.186, 6.033], [3.288, 1.007, 13.699], [8.097, 5.47, 6.409], [5.381, 3.149, 11.412], [2.338, 1.19, 5.845], [6.175, 1.357, 9.824], [5.652, 2.505, 7.478], [5.452, 7.216, 9.643], [6.911, 6.503, 9.917], [7.802, 2.188, 14.347], [0.326, 8.301, 8.47], [10.154, 2.956, 11.591], [5.387, 7.601, 8.078], [7.51, 8.94, 7.011], [5.919, 10.034, 12.765], [1.258, 7.45, 14.671], [2.685, 3.723, 7.813], [7.8, 0.941, 7.602], [0.292, 1.721, 10.786], [9.202, 10.196, 5.456], [4.804, 1.931, 10.513], [0.176, 9.542, 5.787], [3.312, 5.903, 11.398], [9.549, 5.746, 5.708], [2.825, 0.51, 12.197], [7.932, 9.338, 11.314], [5.148, 8.707, 5.816], [6.307, 1.23, 8.25], [0.181, 9.492, 7.402], [1.526, 8.389, 11.202], [4.353, 6.081, 12.607], [9.467, 8.467, 9.36], [4.169, 6.274, 10.049], [7.341, 5.13, 9.174], [5.132, 10.328, 6.073], [7.668, 2.571, 12.761], [1.743, 5.409, 5.873], [5.978, 4.854, 8.314], [2.578, 4.442, 11.509], [0.517, 6.892, 7.68], [3.61, 2.185, 9.463], [5.853, 6.191, 13.225], [0.481, 6.482, 6.106], [0.49, 7.967, 5.32], [2.345, 2.781, 5.387], [3.814, 0.568, 5.527], [5.489, 8.546, 10.575], [1.529, 8.546, 9.559], [1.362, 0.273, 15.653], [2.765, 4.144, 6.242], [6.256, 7.944, 6.748], [7.626, 4.038, 10.362], [6.626, 7.502, 12.688], [8.501, 5.274, 7.984], [4.164, 0.766, 11.384], [6.557, 0.323, 5.41], [7.849, 10.387, 6.341], [6.477, 8.864, 11.841], [9.899, 0.408, 10.524], [1.267, 0.123, 5.215], [0.927, 2.32, 9.428], [5.297, 0.058, 7.698], [2.272, 2.344, 8.558], [1.971, 1.234, 7.428], [5.749, 4.013, 6.924], [7.004, 6.656, 6.129], [9.405, 9.348, 10.733], [10.364, 2.155, 23.195], [6.317, 1.441, 14.74], [7.259, 3.914, 20.077], [0.866, 5.662, 19.516], [10.46, 0.319, 18.784], [3.966, 3.904, 23.622], [2.523, 7.403, 22.1], [5.114, 5.652, 23.188], [3.406, 4.034, 18.068], [7.577, 3.399, 15.446], [4.747, 2.491, 18.491], [10.362, 5.655, 23.204], [6.364, 5.653, 21.603], [6.406, 0.402, 23.569], [0.807, 2.17, 19.203], [2.282, 3.794, 19.848], [9.214, 7.406, 23.63], [7.083, 8.34, 17.866], [9.217, 0.411, 23.63], [6.317, 0.725, 17.514], [9.215, 3.903, 23.625], [5.112, 9.15, 23.194], [0.954, 9.15, 19.258], [1.113, 9.148, 21.618], [5.102, 0.413, 19.933], [5.834, 2.478, 16.491], [4.136, 0.863, 16.189], [1.157, 3.906, 23.568], [7.677, 7.444, 20.062], [4.872, 5.38, 18.397], [7.645, 0.34, 19.962], [3.641, 9.151, 21.806], [9.949, 2.26, 17.406], [2.453, 9.285, 17.923], [3.74, 7.304, 18.526], [8.893, 2.156, 21.806], [1.157, 0.405, 23.568], [7.779, 7.405, 22.096], [9.067, 1.316, 14.817], [3.965, 7.403, 23.621], [10.364, 9.154, 23.205], [6.631, 5.787, 19.485], [8.892, 9.157, 21.819], [3.638, 5.653, 21.805], [9.987, 0.472, 16.488], [1.12, 2.154, 21.613], [2.242, 5.711, 18.083], [8.507, 9.73, 16.538], [1.112, 5.658, 21.616], [3.644, 2.152, 21.812], [6.406, 3.91, 23.568], [6.533, 1.959, 19.524], [3.966, 0.401, 23.624], [6.28, 9.113, 19.608], [3.545, 7.341, 16.512], [2.289, 0.487, 19.86], [5.19, 7.352, 19.88], [7.78, 0.406, 22.102], [2.282, 7.477, 19.957], [8.891, 5.656, 21.815], [6.405, 7.399, 23.564], [8.929, 7.676, 17.4], [7.777, 3.906, 22.096], [3.831, 0.441, 18.432], [5.112, 2.153, 23.201], [10.242, 4.023, 19.162], [6.366, 2.159, 21.618], [7.207, 3.052, 17.845], [1.156, 7.405, 23.578], [6.367, 9.149, 21.611], [2.528, 3.903, 22.096], [2.529, 0.402, 22.097], [3.992, 3.465, 16.132], [4.923, 10.45, 14.382], [8.8, 7.124, 15.555], [8.912, 4.0, 17.336], [10.336, 6.153, 14.879], [2.453, 9.478, 11.954], [10.301, 5.279, 13.163], [4.746, 7.72, 15.328], [4.78, 9.15, 18.186], [6.806, 9.709, 16.795], [10.503, 8.642, 11.714], [10.322, 7.343, 19.067], [5.607, 6.339, 14.795], [1.045, 3.88, 12.642], [10.726, 8.822, 17.068], [5.916, 9.072, 15.476], [1.519, 3.221, 14.426], [2.177, 2.207, 17.658], [2.008, 8.739, 15.923], [3.589, 8.915, 14.563], [8.085, 5.751, 17.982], [2.553, 1.982, 15.518], [6.732, 4.93, 12.757]]}, "run_times": ["melt and quench of 2 cells with the learned potential PET-MAD, 64 runs (167 atoms): 3,048 to 6,376 s each on 4 vCPUs (AMD EPYC, Intel Xeon).", "r²SCAN relaxation, 128 runs (167 atoms): 121 to 1,069 s each on 16 vCPUs (AMD EPYC, Intel Xeon).", "HSE06 single point, 2 runs (167 atoms): 649 to 962 s each on 16 vCPUs (Intel Xeon)."]}